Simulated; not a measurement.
{"formula": "Ca2Pt2Ge", "space_group": "Fdd2", "property": "orbital make-up of the electronic states", "method": {"name": "r²SCAN, with Löwdin's projections of the states", "program": "our DFT code", "known_error": "In our tests on 61 crystals, our DFT code and VASP agreed within 0.05 eV on a centre and 1 point on a share nine times in ten, but another choice of orbitals often changes a share by 10 to 60% of itself, and typically moves a centre by 0.1 eV, or by 0.3 for an early metal's d and 0.7 for a metal's p."}, "notes": ["Our DFT code projects the states on free atoms' orbitals, made orthogonal by Löwdin's method, and our own script averages over energy, so counts and shares are approximate.", "A shell's centre is the mean energy of the middle 80% of its filled states, over all its element's atoms, and its marks are the means around their 10% and 90% points. Its count includes its share of the bonds, so a formally empty shell has one too.", "Energies are from the Fermi level, and states are counted down to −12 eV, or −17 for Ge 4s and Ge 4p. A shell may have gaps between its marks, so its centre is a mean and needn't be a level. Weight in a distant band can pull a mark far out, and the centre too.", "Densities of states are of both spins, and are converged to about 5%, except beside narrow peaks and in dips. Those at the Fermi level are averaged over about 0.1 eV, so beside a steep edge they take in its tail.", "The rest of the states lies in shells that aren't named, such as most elements' outer s, or in no orbital, as between the atoms. Most metals' empty p shells aren't projected on, so their neighbours' counts and shares take in part of that weight.", "The empty d shell of Ca is projected on for the shares, and not for the counts.", "The d shell of Ca is wide enough to take in part of the neighbours' states, so its weight at the Fermi level can be too high.", "These states are calculated without spin–orbit coupling, which would split Pt 5d."], "structure": {"cell": {"a": 9.804, "b": 15.662, "c": 5.562}, "sites": [["Ca", "16b", 0.0836, 0.2041, 0], ["Pt", "16b", 0.0896, 0.1265, 0.5016], ["Ge", "8a", 0, 0, 0.275]], "relaxed_in": "r²SCAN", "starting_structure": "a guess, made by putting other elements into another crystal's structure, and relaxing or resizing it with learned potentials"}, "values": {"filled_shells": {"Pt 5d": {"electrons_per_atom": 9.3, "centre_eV": -3.61, "lower_mark_eV": -5.1, "upper_mark_eV": -2.1}, "Ge 4s": {"electrons_per_atom": 1.6, "centre_eV": -9.22, "lower_mark_eV": -10.6, "upper_mark_eV": -2.9}, "Ge 4p": {"electrons_per_atom": 3.4, "centre_eV": -3.51, "lower_mark_eV": -6.1, "upper_mark_eV": -0.8}}, "states_at_the_fermi_level_per_eV_per_atom": 0.35, "mean_states_per_eV_per_atom_in_ranges_from_the_fermi_level": {"−1.5 to 0 eV": 0.36, "−0.3 to 0 eV": 0.24, "0 to 0.3 eV": 0.52, "0 to 1.5 eV": 0.51}, "shares_at_the_fermi_level_percent": {"Ca 3d": 27, "Ge 4p": 22, "Pt 5d": 17, "Ge 4s": 2, "the rest": 32}, "states_at_the_fermi_level_per_eV_per_atom_of_its_element": {"Ca 3d": 0.23, "Pt 5d": 0.15, "Ge 4s": 0.042, "Ge 4p": 0.39}}, "ground_state": {"method": "r²SCAN", "program": "our DFT code", "energy_above_hull_meV_per_atom": 10, "magnetic_order": "none"}, "notes_on_the_results": {"notes": ["Within 1.5 eV of the Fermi level the density of states, per eV and atom and averaged over about 0.1 eV, is highest (0.69) at +1.10 eV. Within 1.5 eV of the Fermi level it is lowest (0.22) at −0.20 eV.", "The remaining notes are on the crystal's structure and ground state.", "The crystal lies 10 meV per atom above another structure of this formula, one from the Materials Project in space group C2/c."]}, "run_times": {"this_property": ["Our DFT code, r²SCAN single point with density of states, 2 runs (10 atoms, 8×8×8 k-mesh, 14×14×14 k-mesh for the density of states): 2.0 to 2.1 min each on 16 vCPUs (Intel Xeon).", "Of these, the runs added for the analysis of the shells (methods run: r²SCAN) used 33 vCPU-minutes.", "Of these, the runs added for the analysis of the Fermi level (methods run: r²SCAN) used 34 vCPU-minutes.", "A calculation may also rest on runs that weren't added for it."]}}